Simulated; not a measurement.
{"title": "Pt dissolved in Ta₂N", "series": ["Guests in Ta₂N, between the sites", "Guests in Ta₂N, on the N site", "Guests in Ta₂N, on the Ta site", "Pt in conducting nitrides, between the sites", "Pt in conducting nitrides, on a metal's site", "Pt in conducting nitrides, on a non-metal's site"], "method": "Plane-wave PAW DFT in our DFT code, in a neutral periodic cell of the ideal crystal, of fixed size, at 0 K, with no zero-point energy or spin–orbit coupling. The learned potential PET-OMat-S 1.0 proposed starting structures, and gives none of the values. r²SCAN relaxed them with quicker settings: a 2×2×2 k-mesh, a smearing of 0.2 eV, coarser grids, larger cores for a host's late metals, and plane waves that fade out around 390 eV. r²SCAN's energies are single points at those structures, on a 6×6×6 mesh (interpolated from a coarser one) with that cutoff at 570 eV and a search for lower electronic and magnetic states, and are extrapolated from a smearing of 0.1 eV to none. PBEsol, RPBE and optB86b-vdW gave single points on the coarse mesh, with spin only where r²SCAN has moments and with those structures stretched to each one's own lattice, and take r²SCAN's correction for the mesh. Tantalum has 13 valence electrons.", "definitions": "A solution energy is that of putting one guest atom in the crystal, and is positive where that costs energy. The guest comes from face-centred cubic Pt. A removed host atom goes to a reservoir at either of two limits. Each is where the host meets that pure element (body-centred cubic Ta; N₂ gas) or, if that comes first, where the other element's vacancies cost nothing. Each method has its own limits, which are named as in r²SCAN. These are outer bounds, which ignore antisites, the host's other compounds and any that the guest would form. A relaxation volume is by how much the defect would swell the crystal at a fixed shape (which the bulk modulus also assumes), from the cell's pressure. The strain energy is roughly what that swelling would take off the solution energy, and hasn't been taken off. A route's highest saddle includes the making of any vacancy, and so is its activation energy in equilibrium, along its easiest direction. Routes and sites that aren't listed aren't compared, and may be lower.", "known_errors": "These solution energies haven't been checked against measurements. Interstitials' barriers in compounds haven't been checked against measurements. In compounds, activation energies were on average 51% off the measured ones, and 9 of 10 were too high. That misses our mark for the values. In tests, a final mesh 1.6 times as dense moved 9 solution energies by 0.03 eV on average (0.9% of their size, and 0.06 eV at most). Cells of twice the size moved 15 solution energies by 0.05 eV on average (1.4% of their size, and 0.19 eV at most). VASP in our DFT code's place moved 9 solution energies by 0.01 eV on average (0.3% of their size, and 0.03 eV at most).", "doubts": ["Some of these results are doubtful; see the notes after them."], "host": {"name": "Ta₂N", "structure": "ε-Fe₂N type, a hexagonal metal with half its octahedral holes filled", "space_group": "P-31m (162)", "r²SCAN lattice constants, Å": [5.29, 5.29, 4.931], "r²SCAN bulk modulus, GPa": 298, "supercell": "108 sites, at least 11.67 Å from their images", "formation energy, eV per atom": {"r²SCAN": -1.03, "PBEsol": -1.06, "RPBE": -0.78, "optB86b-vdW": -1.03}, "r²SCAN mean Bader charges, e": {"Ta": 0.93, "N": -1.85}, "r²SCAN chemical potentials, in eV from the pure elements'": {"Ta-rich": {"Ta": 0.0, "N": -3.09}, "N-rich": {"Ta": -1.54, "N": 0.0}}}, "sites": {"on the Ta site": {"solution energy, eV": {"against pure Ta": {"r²SCAN": 2.45, "PBEsol": 2.54, "RPBE": 2.25, "optB86b-vdW": 2.41}, "Ta-rich": {"r²SCAN": 2.45, "PBEsol": 2.54, "RPBE": 2.25, "optB86b-vdW": 2.41}, "N-rich": {"r²SCAN": 0.9, "PBEsol": 0.95, "RPBE": 1.07, "optB86b-vdW": 0.86}}, "agreement": "r²SCAN, PBEsol, RPBE and optB86b-vdW put its value against pure Ta from 2.25 to 2.54 eV, a spread of 12% of r²SCAN's value.", "in r²SCAN": {"guest's nearest atoms' distances, Å": {"N": [2.34, 2.53, 2.53], "Ta": [2.62, 2.75, 2.75, 2.82, 2.82]}, "guest's Bader charge, e": -0.99, "guest's Bader volume, Å³": 19.4, "guest's moment, μB": 0.0, "relaxation volume, Å³": 2.4, "those distances in the perfect crystal, Å": {"N": [2.14, 2.16, 2.16]}, "guest's distance from the site, Å": 0.55, "largest move of a host atom, Å": 0.17, "strain energy of the fixed cell, eV": 0.0, "atoms around the guest (x y z from it, Å)": "N 2.18 0.00 0.84; N -0.64 -1.62 -1.84; N -0.64 1.62 -1.84; Ta -1.61 0.00 2.08; Ta 1.19 -1.51 1.96; Ta 1.19 1.51 1.96; Ta -2.32 -1.52 -0.51; Ta -2.32 1.52 -0.51; Ta 0.26 -2.99 -0.48; Ta 0.26 2.99 -0.48; Ta -1.49 0.00 -2.93; Ta 2.90 -1.50 -0.46; Ta 2.90 1.50 -0.46; N -3.22 0.00 0.73"}}, "on the N site": {"solution energy, eV": {"against pure N": {"r²SCAN": 7.31, "PBEsol": 7.74, "RPBE": 6.52, "optB86b-vdW": 7.46}, "Ta-rich": {"r²SCAN": 4.23, "PBEsol": 4.56, "RPBE": 4.17, "optB86b-vdW": 4.37}, "N-rich": {"r²SCAN": 7.31, "PBEsol": 7.74, "RPBE": 6.52, "optB86b-vdW": 7.46}}, "agreement": "r²SCAN, PBEsol, RPBE and optB86b-vdW put its value against pure N from 6.52 to 7.74 eV, a spread of 17% of r²SCAN's value.", "in r²SCAN": {"guest's nearest atoms' distances, Å": {"Ta": [2.48, 2.48, 2.49, 2.49, 2.49, 2.49], "N": [3.16, 3.16, 3.17]}, "guest's Bader charge, e": -2.02, "guest's Bader volume, Å³": 21.9, "guest's moment, μB": 0.0, "relaxation volume, Å³": 22.0, "those distances in the perfect crystal, Å": {"Ta": [2.16, 2.16, 2.16, 2.16, 2.16, 2.16]}, "guest's distance from the site, Å": 0.01, "largest move of a host atom, Å": 0.38, "strain energy of the fixed cell, eV": 0.32, "atoms around the guest (x y z from it, Å)": "Ta 2.02 -0.21 -1.43; Ta -0.84 1.85 -1.43; Ta 0.82 1.85 1.44; Ta 1.18 -1.65 1.44; Ta -1.19 -1.65 -1.43; Ta -2.02 -0.21 1.44; N 2.73 -1.58 0.01; N -0.01 3.16 0.01; N -2.74 -1.58 0.01", "each Wyckoff site's energy over the lowest, with the quicker settings, eV": [["1a", 0.1], ["2d", 0.0]]}}, "added, as an interstitial": {"solution energy, eV": {"r²SCAN": 5.53, "PBEsol": 5.71, "RPBE": 5.42, "optB86b-vdW": 5.48}, "agreement": "r²SCAN, PBEsol, RPBE and optB86b-vdW put it from 5.42 to 5.71 eV, a spread of 5% of r²SCAN's value.", "in r²SCAN": {"form": "The guest lies off the sites, 1.01 Å from the nearest. Empty or shared site: N (1.0 Å from the guest). An atom of N (3.4 Å from the guest) lies off the sites, 2.14 Å from an atom of Ta.", "guest's nearest atoms' distances, Å": {"Ta": [2.38, 2.38, 2.38, 2.8, 2.8, 2.8]}, "guest's Bader charge, e": -1.86, "guest's Bader volume, Å³": 21.0, "guest's moment, μB": 0.0, "relaxation volume, Å³": 22.4, "atoms around the guest (x y z from it, Å)": "Ta 2.32 -0.29 -0.45; Ta -1.41 -1.87 -0.45; Ta -0.91 2.15 -0.45; Ta 0.87 1.55 2.17; Ta 0.91 -1.53 2.17; Ta -1.78 -0.02 2.17; Ta 0.90 1.51 -2.64; Ta 0.86 -1.53 -2.64; Ta -1.76 0.02 -2.64; N 0.00 0.00 3.35; N 0.04 3.20 1.07; N 2.75 -1.64 1.07; N -2.79 -1.56 1.07; N 2.70 1.53 -1.47; N -0.03 -3.10 -1.47; N -2.68 1.58 -1.47", "strain energy of the fixed cell, eV": 0.33}}}, "compared": {"Ta-rich": {"lowest of these sites": {"r²SCAN": "Ta site", "PBEsol": "Ta site", "RPBE": "Ta site", "optB86b-vdW": "Ta site"}, "each route's highest saddle over the guest on its lowest site, eV": {"as an interstitial": {"r²SCAN": 5.04, "PBEsol": 4.96, "RPBE": 4.95, "optB86b-vdW": 4.8}, "by Ta vacancies": {"r²SCAN": 5.72, "PBEsol": 5.86, "RPBE": 5.2, "optB86b-vdW": 5.69}}, "lowest of these routes": {"r²SCAN": "as an interstitial", "PBEsol": "as an interstitial", "RPBE": "as an interstitial", "optB86b-vdW": "as an interstitial"}}, "N-rich": {"lowest of these sites": {"r²SCAN": "Ta site", "PBEsol": "Ta site", "RPBE": "Ta site", "optB86b-vdW": "Ta site"}, "each route's highest saddle over the guest on its lowest site, eV": {"as an interstitial": {"r²SCAN": 6.58, "PBEsol": 6.55, "RPBE": 6.13, "optB86b-vdW": 6.35}, "by Ta vacancies": {"r²SCAN": 4.17, "PBEsol": 4.28, "RPBE": 4.03, "optB86b-vdW": 4.14}}, "lowest of these routes": {"r²SCAN": "by Ta vacancies", "PBEsol": "by Ta vacancies", "RPBE": "by Ta vacancies", "optB86b-vdW": "by Ta vacancies"}}}, "notes_on_the_results": {"doubts": ["The route by Ta vacancies has doubts, which its own record lists."]}, "run_times": ["r²SCAN relaxation of the perfect supercell, in our DFT code (108 atoms): 62 s on 16 vCPUs (AMD EPYC).", "r²SCAN single points at the full cutoff, on the fine mesh with a search for lower electronic states, and on the coarse mesh, in our DFT code, 5 runs (108 to 109 atoms): 370 to 1,470 s each on 32 vCPUs (AMD EPYC, Intel Xeon).", "single points in PBEsol, RPBE, optB86b-vdW, in our DFT code, 3 runs (108 atoms): 274 to 662 s each on 8 vCPUs (Intel Xeon).", "relaxations of a reference crystal or molecule in each functional, in our DFT code, 8 runs (1 to 9 atoms): 7 to 70 s each on 8 vCPUs (AMD EPYC).", "a search for single sites' forms with the learned potential PET-OMat-S 1.0, which only proposes structures, 2 runs (108 atoms): 72 to 198 s each on 4 vCPUs (Intel Xeon).", "r²SCAN relaxations of one site, in our DFT code, 2 runs (108 atoms): 233 to 478 s each on 8 vCPUs (AMD EPYC, Intel Xeon).", "a search for forms and paths with the learned potential PET-OMat-S 1.0, which only proposes structures (109 atoms): 1,133 s on 8 vCPUs (Intel Xeon).", "a stretch of the search for the lowest path, which is many r²SCAN relaxations and elastic bands, in our DFT code, 3 runs (109 atoms): 1,793 to 3,190 s each on 16 vCPUs (AMD EPYC, Intel Xeon).", "r²SCAN single points at the full cutoff, on the fine mesh with a search for lower electronic states, and on the coarse mesh, in our DFT code (109 atoms): 41 s on one H100.", "single points in PBEsol, RPBE, optB86b-vdW, in our DFT code (109 atoms): 24 s on one H100."]}